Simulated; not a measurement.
{"series": "on bare Cu(111): MoO₂Cl₂ dissociates at its bond to L", "what_changes": "which ligand L reacts", "about": "These values are gathered from the members' own records, and the series may have further members that aren't given here. A pair of members is compared in the methods that have both. The methods disagree on it if two put it in opposite orders, each by more than any stated margin, and it's otherwise too close to tell if one is within that margin. Signs are counted likewise. A percentage is null where the mean size is within the margin. Agreement between methods doesn't show that they're right.", "quantities": [{"quantity": "the adsorption energy, in eV", "methods_and_checks": ["Plane-wave PAW DFT on slabs in the DFT code, with no zero-point terms. A learned potential proposed the structures, r²SCAN+rVV10 converged them, and any other method is a single point on those. This sort of step missed our check against measurements. Against 10 barriers from the gas to the dissociation of H₂, CH₄ and NH₃ on elemental metals, derived from experiments, r²SCAN+rVV10 was off by 0.34 eV on average (55% of their mean size), and too low in 9. Of 24 differences over 0.3 eV between those cases, r²SCAN+rVV10 had the right sign in 24, and was off by 0.26 eV (35%) on average. Most of the references are for a rigid face, where ours relaxes. That of H₂ on Ru is on the way in from the gas, where ours is a later saddle. No precursor was checked. RPBE has no dispersion term, so can put a state that dispersion binds, as it does a large adsorbed molecule, far too high. The methods' agreement is therefore also counted without it."], "members": [{"member": "Cl", "note": "Its own record lists a doubt. Its path starts with one bond already parted, for which no saddle was located.", "r²SCAN+rVV10": -1.45, "rev-vdW-DF2": -0.87, "RPBE": 0.49}, {"member": "O", "note": "Its own record lists a doubt. On a finer k-mesh, r²SCAN+rVV10 gives -1.47 eV.", "r²SCAN+rVV10": -1.45, "rev-vdW-DF2": -0.87, "RPBE": 0.49}], "agreement": {"margin": 0.03, "all methods but RPBE": {"on_each_member's_sign": {"agree": 2, "disagree": 0}, "on_each_pair's_order": {"agree": 0, "disagree": 0, "too_close_to_tell": 1}}, "all methods": {"on_each_member's_sign": {"agree": 0, "disagree": 2}, "on_each_pair's_order": {"agree": 0, "disagree": 0, "too_close_to_tell": 1}}, "rev-vdW-DF2 against r²SCAN+rVV10": {"on_each_member's_sign": {"agree": 2, "disagree": 0}, "on_each_pair's_order": {"agree": 0, "disagree": 0, "too_close_to_tell": 1}, "mean_difference": 0.58, "mean_absolute_difference_as_percent_of_the_mean_size": 40.0, "mean_absolute_difference_in_changes_between_members_as_percent_of_their_mean_size": null}, "RPBE against r²SCAN+rVV10": {"on_each_member's_sign": {"agree": 0, "disagree": 2}, "on_each_pair's_order": {"agree": 0, "disagree": 0, "too_close_to_tell": 1}, "mean_difference": 1.94, "mean_absolute_difference_as_percent_of_the_mean_size": 133.8, "mean_absolute_difference_in_changes_between_members_as_percent_of_their_mean_size": null}}}, {"quantity": "the reaction energy, in eV", "methods_and_checks": ["Plane-wave PAW DFT on slabs in the DFT code, with no zero-point terms. A learned potential proposed the structures, r²SCAN+rVV10 converged them, and any other method is a single point on those. This sort of step missed our check against measurements. Against 10 barriers from the gas to the dissociation of H₂, CH₄ and NH₃ on elemental metals, derived from experiments, r²SCAN+rVV10 was off by 0.34 eV on average (55% of their mean size), and too low in 9. Of 24 differences over 0.3 eV between those cases, r²SCAN+rVV10 had the right sign in 24, and was off by 0.26 eV (35%) on average. Most of the references are for a rigid face, where ours relaxes. That of H₂ on Ru is on the way in from the gas, where ours is a later saddle. No precursor was checked. RPBE has no dispersion term, so can put a state that dispersion binds, as it does a large adsorbed molecule, far too high. The methods' agreement is therefore also counted without it."], "members": [{"member": "Cl", "note": "Its own record lists a doubt.", "r²SCAN+rVV10": -1.91, "rev-vdW-DF2": -1.23, "RPBE": 0.18}, {"member": "O", "note": "Its own record lists a doubt. On a finer k-mesh, r²SCAN+rVV10 gives -0.45 eV.", "r²SCAN+rVV10": -0.48, "rev-vdW-DF2": 0.15, "RPBE": 1.64}], "agreement": {"margin": 0.03, "all methods but RPBE": {"on_each_member's_sign": {"agree": 1, "disagree": 1}, "on_each_pair's_order": {"agree": 1, "disagree": 0}}, "all methods": {"on_each_member's_sign": {"agree": 0, "disagree": 2}, "on_each_pair's_order": {"agree": 1, "disagree": 0}}, "rev-vdW-DF2 against r²SCAN+rVV10": {"on_each_member's_sign": {"agree": 1, "disagree": 1}, "on_each_pair's_order": {"agree": 1, "disagree": 0}, "mean_difference": 0.655, "mean_absolute_difference_as_percent_of_the_mean_size": 54.8, "mean_absolute_difference_in_changes_between_members_as_percent_of_their_mean_size": 3.5}, "RPBE against r²SCAN+rVV10": {"on_each_member's_sign": {"agree": 0, "disagree": 2}, "on_each_pair's_order": {"agree": 1, "disagree": 0}, "mean_difference": 2.1, "mean_absolute_difference_as_percent_of_the_mean_size": 176.2, "mean_absolute_difference_in_changes_between_members_as_percent_of_their_mean_size": 2.1}}}]}